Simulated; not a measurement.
{"formula": "Rb2Hg2Te2S", "space_group": "C2/m", "property": "effective masses", "method": {"name": "r²SCAN+rVV10 without spin–orbit coupling or phonons, as the bare bands' conductivity masses, averaged over each edge's carriers at 300 K", "program": "Our DFT code and BoltzTraP2 26.3.1", "known_error": "In our tests against HSE06 with spin–orbit coupling, r²SCAN's mean masses were 8% off for the electrons of 12 semiconductors and 13% off for the holes of nine, which were mostly too light."}, "notes": ["A carrier's mass is the harmonic mean over directions.", "The distance to the next band is the least at one k-point, among the states within 0.1 eV of the edge.", "Spin–orbit coupling on its heavy atoms can change the masses markedly.", "Coordinates of k are in the reciprocal axes of the conventional cell.", "The remaining notes are on the crystal's structure and ground state.", "Without spin–orbit coupling, a narrow gap in r²SCAN+rVV10 of a compound of Sb, Te, Hg or Tl can be too wide as well as too narrow."], "structure": {"cell": {"a": 14.62, "b": 4.614, "c": 8.558, "beta": 122.78}, "sites": [["Rb", "4i", 0.4491, 0, 0.6984], ["Hg", "4i", 0.1963, 0, 0.1013], ["Te", "4i", 0.1787, 0, 0.7218], ["S", "2a", 0, 0, 0]], "relaxed_in": "r²SCAN+rVV10", "starting_structure": "a calculated one from the Alexandria database"}, "values": {"electron_mass_mₑ": 0.29, "electron_masses_by_direction_mₑ": {"along b": 0.16, "at 4° from the normal to the bc plane": 0.27, "at 4° from c": 2.8}, "electron_density_of_states_mass_mₑ": 0.64, "effective_density_of_conduction_states_at_300_K_per_cm3": 1.3e+19, "conduction_bottom_at": "zone-boundary point k = (1, 0, 0)", "distance_to_the_next_conduction_band_eV": 1.56, "hole_mass_mₑ": 0.71, "hole_masses_by_direction_mₑ": {"along b": 0.28, "at 11° from [10−1]": 2.9, "at 23° from [101]": 3.5}, "hole_density_of_states_mass_mₑ": 1.5, "effective_density_of_valence_states_at_300_K_per_cm3": 4.4e+19, "valence_top_at": "Γ", "distance_to_the_next_valence_band_eV": 0.03}, "ground_state": {"method": "r²SCAN+rVV10", "program": "our DFT code", "energy_above_hull_meV_per_atom": 26, "magnetic_order": "none"}, "repeats": [{"of": "a calculation of effective masses", "report": ["Carrier masses, on the structure that our DFT code relaxed, by BoltzTraP2 on VASP's bands in r²SCAN+rVV10 without spin–orbit coupling, whose gap is 0.77 eV. They are averaged over the carriers in all of a band edge's valleys at 300 K, with one relaxation time. Below, k is in the reciprocal axes of the conventional cell.", "Electrons, whose edge lies at the zone-boundary point k = (1, 0, 0): 0.16 mₑ along b, 0.27 at 3° from the normal to the bc plane and 2.80 at 3° from c, with a harmonic mean of 0.29. Their density-of-states mass, with all bands and valleys, is 0.64 mₑ. At the edge's own wavevector, the next band lies 1.74 eV higher. Among the states within 0.1 eV of the edge, that vertical distance falls to about 1.55 eV.", "Holes, whose edge lies at Γ: 0.28 mₑ along b, 2.92 at 11° from [10−1] and 3.46 at 23° from [101], with a harmonic mean of 0.71. Their density-of-states mass, with all bands and valleys, is 1.45 mₑ. At the edge's own wavevector, the next band lies 0.11 eV lower. Among the states within 0.1 eV of the edge, that vertical distance falls to about 0.05 eV.", "Each run chooses its own uniform k-mesh, which here has 225 points, so part of any difference from another run may be the mesh's."], "run_times": {"this_calculation": ["BoltzTraP2, band interpolation and Boltzmann transport (7 atoms, 4 bands, 597 irreducible k-points): 22 s on 4 vCPUs (AMD EPYC)."]}}], "run_times": {"this_property": ["Our DFT code, r²SCAN+rVV10 single point with band energies, 5 runs (7 atoms, 108 k-points): from 7 s (bands at 267 k-points) to 15 s (bands at 320 k-points) on 16 vCPUs, summing to 52 s.", "Our DFT code, r²SCAN+rVV10 single point with band energies, 2 runs (7 atoms, 108 k-points): 22 s (bands at 1 k-point) and 27 s (bands at 47 k-points) on 4 vCPUs (Intel Xeon).", "BoltzTraP2, band interpolation and Boltzmann transport (7 atoms, 4 bands, 597 irreducible k-points): 27 s on 4 vCPUs (AMD EPYC).", "Together these used 19 vCPU-minutes."]}}